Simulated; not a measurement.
{"formula": "Cs2NaFeCl6", "space_group": "Fm-3m", "property": "the electronic and static permittivities, Born charges and optical vibrations at Γ", "method": {"name": "the dielectric response, starting from the crystal as relaxed in r²SCAN+rVV10", "program": "our DFT code", "run_in": "r²SCAN+rVV10, with HSE06's ε∞", "as_run": ["Our DFT code calculated the vibrations at Γ and the Born charges in r²SCAN+rVV10, from the forces and the Berry phases with atoms moved, for the relaxed crystal, in its magnetic order and averaged over that order's domains. Perturbation theory here doesn't take that functional with spin, so the electronic permittivity is HSE06's, on the same structure. In our tests HSE06's electronic permittivity was 5% below the measured one in MnO, and 7 to 25% below PBEsol+U's in four oxides."], "by_quantity": ["birefringence: HSE06, on the structure from r²SCAN+rVV10, of the electrons alone, at long wavelengths; in size", "electronic permittivity: HSE06, on the structure from r²SCAN+rVV10", "refractive index: HSE06, on the structure from r²SCAN+rVV10, of the electrons alone, at long wavelengths"], "in_general": "Perturbation theory gives the electronic permittivity and, except in most magnets, the Born charges. Where it can't take the ground state's functional, another stands in. Harmonic vibrations give the ions' part. Against measurements, r²SCAN's electronic permittivity was typically 5% off (HSE06's 2%), at worst 31% high or 66% low, and the top frequency 3%. Across 120 crystals, r²SCAN's static permittivity was typically 4% off below 20, and 21% above. Our DFT code gives the electrons' response and force constants. A repeat uses VASP. Our own scripts take slopes where runs give only forces or Berry phases, impose symmetry and sum rules, find the modes, and apply Gonze and Lee's formulas."}, "notes": ["Our DFT code calculated the vibrations at Γ and the Born charges in r²SCAN+rVV10, from the forces and the Berry phases with atoms moved, for the relaxed crystal, in its magnetic order and averaged over that order's domains. Perturbation theory here doesn't take that functional with spin, so the electronic permittivity is HSE06's, on the same structure. In our tests HSE06's electronic permittivity was 5% below the measured one in MnO, and 7 to 25% below PBEsol+U's in four oxides."], "structure": {"cell": {"a": 10.255}, "sites": [["Cs", "8c", 0.25, 0.25, 0.25], ["Na", "4a", 0, 0, 0], ["Fe", "4b", 0.5, 0.5, 0.5], ["Cl", "24e", 0.2666, 0, 0]], "relaxed_in": "r²SCAN+rVV10", "starting_structure": "a measured one from the Crystallography Open Database"}, "values": {"electronic_permittivity": "3.03 (in HSE06, on the structure from r²SCAN+rVV10)", "static_permittivity": 7.2, "refractive_index": "1.739 (in HSE06, on the structure from r²SCAN+rVV10)", "birefringence": "0 (in HSE06, on the structure from r²SCAN+rVV10)", "lowest_optical_vibration_at_Γ_in_cm⁻¹": "56 (in r²SCAN+rVV10)", "highest_vibration_at_Γ_without_the_longitudinal_shift_in_cm⁻¹": "295 (in r²SCAN+rVV10)", "highest_vibration_at_Γ_with_the_longitudinal_shift_in_cm⁻¹": 304}, "notes_on_the_results": {"notes": ["Electronic permittivity ε∞, with the ions held: 3.03. Well below the gap and above the vibrations, the mean gives a refractive index of 1.739.", "Born charges in e, as means over directions: Cs +1.31, Na +1.44, Fe +3.29, Cl −1.23 (principal values −2.02, −0.83 and −0.83).", "Static permittivity, with the ions free and the cell held: 7.20. Of the 4.18 that the ions add to the mean, 2.26 comes from the vibration at 138 cm⁻¹ (kinetic energy 47% Cl, 41% Na and 11% Fe), 1.00 from that at 255 cm⁻¹ (68% Cl and 32% Fe) and 0.92 from that at 75 cm⁻¹ (51% Cs, 29% Cl and 14% Fe). The polar vibrations' mean frequency, weighted by what each adds and taken over inverse squares, is 118 cm⁻¹.", "Optical vibrations at Γ, without the longitudinal shift, in cm⁻¹: 56 (×3), 63 (×3), 75* (×3), 114 (×3), 138* (×3), 164 (×3), 182 (×2), 201* (×3), 255* (×3), 295. Those marked * are infrared-active. The lowest one's kinetic energy is 98% Cs, and the highest one's 100% Cl. With the field that a long polar wave brings, the highest frequency in any direction is 304 cm⁻¹, and that vibration's kinetic energy is 58% Cl and 37% Fe.", "For comparison, the crystal was relaxed again and calculated wholly in PBEsol, with a U of 3.5 eV on Fe, without dispersion forces. Its volume there is 0.7% larger. That gives a mean electronic permittivity of 3.40 and a static one of 8.59, with the lowest vibration at 47 cm⁻¹."]}, "run_times": {"this_calculation": ["Our DFT code, r²SCAN+rVV10 finite-difference Γ-point phonons with their ground state (20 atoms, 36 k-points, spin-polarised): 27 min on 16 vCPUs (AMD EPYC).", "Our DFT code, r²SCAN+rVV10 single point with Berry-phase polarisation, 13 runs (20 atoms, 48 k-points, spin-polarised): 50 s to 4.2 min each on 16 vCPUs, summing to 25 min.", "Our DFT code, HSE06 single point (20 atoms, 8 k-points, spin-polarised): 55 s on 16 vCPUs (Intel Xeon).", "Our DFT code, HSE06 DFPT permittivity and Born charges with their ground state (20 atoms, 8 k-points, spin-polarised): 4.5 min on 32 vCPUs (AMD EPYC).", "Our DFT code, PBEsol+U single point, 2 runs (20 atoms, spin-polarised): 16 s (72 k-points) and 30 s (36 k-points) on 4 vCPUs.", "Our DFT code, PBEsol+U relaxation (20 atoms, 36 k-points, spin-polarised, 5 steps): 11 s on 16 vCPUs (Intel Xeon).", "Our DFT code, PBEsol+U single point with band energies, 2 runs (20 atoms, 72 k-points, spin-polarised): 15 s (bands at 29 k-points) and 24 s (bands at 34 k-points) on 16 vCPUs.", "Our DFT code, PBEsol+U DFPT Γ-point phonons, permittivity and Born charges with their ground state (20 atoms, 36 k-points, 144-point k-mesh for the field's response in a reduced basis, spin-polarised): 11 min on 16 vCPUs (Intel Xeon).", "Together these used 20 vCPU-hours."]}}